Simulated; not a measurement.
{"formula": "BiCrPoO6", "space_group": "P-31c", "property": "refractive index and optical absorption", "method": {"name": "r²SCAN by independent particles, moved to HSE06's gap, without excitons, local fields, phonons or spin–orbit coupling", "program": "dft", "known_error": "We have no test on magnets, and in our tests on 54 other crystals with direct gaps over 1.2 eV, it missed the refractive index measured below the gap by 3% on average."}, "notes": ["HSE06 can hold up moments and open a false gap in a compound that is really a metal, as many with one d electron or a mixed valence are.", "The onsets share the error of HSE06's gap. In our tests on 44 magnetic insulators of 3d metals, HSE06 missed the measured gap, mostly an edge of absorption, by 0.7 eV on average, and was usually too wide.", "The remaining notes are on the crystal's structure and ground state.", "Nearly all the compounds of Po from which the hull is built are copies of like elements' compounds, so a missing competing phase is likelier than usual.", "Without spin–orbit coupling, the gap in r²SCAN of a compound of Pb, Bi or Po can be far wider than the real one, as it is in PbTe and Bi₂Te₃.", "r²SCAN can choose the wrong magnetic order, or give one to a crystal that really has none."], "caution": "Some of these results are doubtful; see the notes after them.", "structure": {"cell": {"a": 5.32, "c": 9.877}, "sites": [["Bi", "2b", 0, 0, 0], ["Cr", "2c", "1/3", "2/3", 0.25], ["Po", "2d", "2/3", "1/3", 0.25], ["O", "12i", -0.0209, 0.3531, 0.6392]], "relaxed_in": "r²SCAN", "starting_structure": "a guess, made by putting other elements into another crystal's structure, with its cell estimated from like compounds, by learned potentials and a fit to DFT's volumes"}, "values": {"refractive_index_at_long_wavelengths": 2.84, "electronic_permittivity": 8.07, "refractive_index_at_589_nm": 3.02, "refractive_index_at_589_nm_by_polarisation": {"across c": 3.24, "along c": 2.86}, "birefringence_at_long_wavelengths": 0.566, "birefringence_at_589_nm": 0.356, "abbe_number": null, "onset_of_direct_absorption_at_1_per_μm_eV": 1.49, "onset_above_band_gap_eV": 0.04, "onset_of_direct_absorption_at_10_per_μm_eV": 1.67, "direct_absorption_at_589_nm_per_μm": 45, "efficiency_of_an_ideal_solar_cell_0.5_μm_thick_by_direct_absorption_percent": 30.9}, "ground_state": {"method": "r²SCAN", "program": "dft", "energy_above_hull_meV_per_atom": 146, "magnetic_order": "antiferromagnetic"}, "notes_on_the_results": {"notes": ["Every transition is moved up by 0.97 eV, which makes the least direct gap 1.48 eV, as in HSE06. The band gap in HSE06 is 1.45 eV, and without phonons nothing is absorbed between the two.", "The transition across r²SCAN's least direct gap is weak: its Kane energy 2|p|²/m is 0.09 eV, as a mean over polarisations (0.13 across c and 0.00 along c). No transition at that point up to 3.0 eV higher has a mean Kane energy of 1 eV.", "Some polarisation reaches 1 per μm at 1.48 eV, and at 1.65 eV all of them do, a spread of 0.18 eV. By axis, it is first reached at 1.48 eV across c and 1.65 eV along c.", "Up to 8 eV, the mean ε₂, smoothed by 0.1 eV, has peaks of 12 at 2.0 eV and 4.8 at 4.4 eV.", "Light of 589 nm lies above the direct gap, so the index there is the real part of a complex one, which we haven't tested and which can change fast with the wavelength. The mean index doesn't rise from 656 nm to 486, where it is 4.04 and 1.87, so it has no Abbe number.", "Sunlight (AM1.5G) offers 30.7 mA/cm² above the band gap of 1.45 eV, of which a film 500 nm thick on a mirror, with no reflection at its front, absorbs 29.1. With only the radiative loss of a perfect absorber with that gap, a film's efficiency would be 30.9%. That is as uncertain as the absorption near the edge.", "The shift exceeds the gap that it corrects, so the strength of the absorption near the edge is uncertain. Where that absorption is strong, the index is uncertain too, even at long wavelengths. In a magnet one shift for all transitions is crude, and those within an ion's own shell, which colour many such crystals, are missing. Its magnetic order, with its orbitals, has less symmetry than the given structure, and so adds to any difference between polarisations. Domains, or warmth, would average that part out. If p, d or f levels of Bi and Po form a band edge, spin–orbit coupling mixes them, which can brighten a weak or forbidden transition, though not one that parity forbids, and can shrink the spread between polarisations.", "The order of its spins splits polarisations that the given structure makes alike, so the spread of the onsets is unsure, and the birefringence may owe something to that order.", "The remaining notes are on the crystal's structure and ground state.", "A non-collinear magnetic order, of which none was calculated, is likely to be lower.", "In its magnetic order, a distortion shifts atoms by up to 0.01 Å, which is averaged out in the structure that is given.", "The ground state's band edges weren't searched for again with spin–orbit coupling, so its gap with that may be too wide."]}, "run_times": {"this_property": ["HSE06 single point with band energies (36 atoms, 16 k-points, bands at 4 k-points, spin-polarised): 1.8 min on 32 vCPUs (Intel Xeon).", "r²SCAN single point with independent-particle optics, 2 runs (36 atoms, 96 k-points, spin-polarised): 1.7 min (1 k-point for the optics, 66 empty bands) and 2.5 h (125 empty bands, k·p interpolation between the k-points) on 16 vCPUs (Intel Xeon).", "Together these used 42 vCPU-hours."]}}